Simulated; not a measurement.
{"formula": "SrGa2As2", "space_group": "P2/m", "property": "orbital make-up of the electronic states", "method": {"name": "r²SCAN, with Löwdin's projections of the states", "program": "our DFT code", "known_error": "In our tests on 61 crystals, our DFT code and VASP agreed within 0.05 eV on a centre and 1 point on a share nine times in ten, but another choice of orbitals often changes a share by 10 to 60% of itself, and typically moves a centre by 0.1 eV, or by 0.3 for an early metal's d and 0.7 for a metal's p."}, "notes": ["Our DFT code projects the states on free atoms' orbitals, made orthogonal by Löwdin's method, and our own script averages over energy, so counts and shares are approximate.", "A shell's centre is the mean energy of the middle 80% of its filled states, over all its element's atoms, and its marks are the means around their 10% and 90% points. Its count includes its share of the bonds, so a formally empty shell has one too.", "Energies are from the valence-band top, and states are counted down to −17 eV. A shell may have gaps between its marks, so its centre is a mean and needn't be a level. Weight in a distant band can pull a mark far out, and the centre too.", "The shares of the highest filled and the lowest empty state are means over any states that are degenerate with them. Those within 0.3 eV can differ, since a flatter band nearby can outweigh that state.", "The rest of the states lies in shells that aren't named, such as most elements' outer s, or in no orbital, as between the atoms. Most metals' empty p shells aren't projected on, so their neighbours' counts and shares take in part of that weight.", "The empty d shell of Sr is projected on for the shares, and not for the counts.", "The d shell of Sr is wide enough to take in part of the neighbours' states, so its weight in the filled states can be too high."], "values": {"filled_shells": {"Ga 4s": {"electrons_per_atom": 1.1, "centre_eV": -6.91, "lower_mark_eV": -11.8, "upper_mark_eV": -3.1}, "Ga 4p": {"electrons_per_atom": 1.9, "centre_eV": null, "lower_mark_eV": null, "upper_mark_eV": -1.4}, "As 4s": {"electrons_per_atom": 1.5, "centre_eV": -11.11, "lower_mark_eV": -12.2, "upper_mark_eV": -7.0}, "As 4p": {"electrons_per_atom": 4.1, "centre_eV": -3.01, "lower_mark_eV": -6.2, "upper_mark_eV": -1.4}}, "shares_within_0.3_eV_of_the_valence_band_top_percent": {"As 4p": 58, "Ga 4p": 19, "Ga 4s": 9, "Sr 4d": 8, "As 4s": 1, "the rest": 4}, "shares_within_0.3_eV_of_the_conduction_band_bottom_percent": {"Ga 4s": 24, "Ga 4p": 18, "As 4s": 18, "Sr 4d": 16, "As 4p": 13, "the rest": 11}, "shares_of_the_highest_filled_state_percent": {"As 4p": 60, "Ga 4p": 20, "Ga 4s": 11, "Sr 4d": 3, "As 4s": 1, "the rest": 5}, "shares_of_the_lowest_empty_state_percent": {"Ga 4s": 29, "As 4s": 27, "Ga 4p": 17, "As 4p": 8, "Sr 4d": 5, "the rest": 14}}, "structure": {"cell": {"a": 9.621, "b": 4.056, "c": 12.559, "beta": 95.84}, "sites": [["Sr", "1a", 0, 0, 0], ["Sr", "1g", 0.5, 0, 0.5], ["Sr", "2n", 0.2011, 0.5, 0.2758], ["Ga", "2m", 0.1077, 0, 0.5633], ["Ga", "2m", 0.4, 0, 0.0533], ["Ga", "2n", 0.196, 0.5, 0.8238], ["Ga", "2n", 0.3932, 0.5, 0.7198], ["As", "2m", 0.0522, 0, 0.7576], ["As", "2m", 0.4504, 0, 0.2536], ["As", "2n", 0.244, 0.5, 0.0236], ["As", "2n", 0.2594, 0.5, 0.5343]], "relaxed_in": "r²SCAN", "starting_structure": "a calculated one from the Materials Project"}, "ground_state": {"method": "r²SCAN", "program": "our DFT code", "energy_above_hull_meV_per_atom": 0, "magnetic_order": "none"}, "notes_on_the_results": {"notes": ["Part of Ga 4p lies far down, among the s bands, which pull its lower mark down to −11.4 eV, and can pull its centre too, which comes out at −4.41 eV, so neither is given as a value.", "The remaining notes are on the crystal's structure and ground state.", "At its size, the gap in r²SCAN is typically 20 to 40% too narrow, by our tests, and can be under half the real one."]}, "run_times": {"this_property": ["Our DFT code, r²SCAN single point with density of states, 2 runs (20 atoms, 63 k-points, 420-point k-mesh for the density of states): 78 s to 1.8 min each on 16 vCPUs.", "Of these, the runs added for the analysis of the shells (methods run: r²SCAN) used 29 vCPU-minutes.", "Of these, the runs added for the analysis of the band edges (methods run: r²SCAN) used 21 vCPU-minutes.", "A calculation may also rest on runs that weren't added for it."]}}